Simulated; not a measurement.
{"formula": "CuAgIn2", "space_group": "Imm2", "property": "electric field gradients and quadrupole couplings", "method": {"name": "r²SCAN", "program": "dft", "known_error": "In our tests on 74 crystals, 83 quadrupole couplings of various elements lay typically 10% from the measured ones, and within 25% four times in five, though small ones can be far off."}, "notes": ["The gradients are for atoms at rest. Vzz is the tensor's principal value of largest size. A coupling is the size of eQVzz/h, for the isotope's tabulated quadrupole moment Q (Stone, IAEA, INDC(NDS)-0833, 2021). A site's number counts its element's sites in the structure's order.", "Spin–orbit coupling is left out, which can move the gradients at and beside In. In our tests it moved some heavy elements' by next to nothing, and Bi's in Bi₂Se₃ by over half.", "At Ag, In1 and In2, a coarser mesh of k-points may change the gradient by up to a quarter, or by 0.04 × 10²¹ V/m² where it is small."], "values": {"sites": {"Cu": {"Vzz_1e21_V_per_m2": 0.38, "asymmetry": 0.54, "Vzz_axis": "along a (towards a neighbouring Cu)", "isotope": "63Cu", "quadrupole_coupling_size_MHz": 2.0, "highest_NQR_line_MHz": 1.05}, "Ag": {"Vzz_1e21_V_per_m2": -5.01, "asymmetry": 0.62}, "In1": {"Vzz_1e21_V_per_m2": 22.3, "asymmetry": 0.36, "isotope": "115In", "quadrupole_coupling_size_MHz": 416, "highest_NQR_line_MHz": 68.7}, "In2": {"Vzz_1e21_V_per_m2": -3.79, "asymmetry": 0.24, "isotope": "115In", "quadrupole_coupling_size_MHz": 70.8, "highest_NQR_line_MHz": 11.7}}}, "structure": {"cell": {"a": 2.927, "b": 4.432, "c": 12.117}, "sites": [["Cu", "2a", 0, 0, 0], ["Ag", "2b", 0, 0.5, 0.3033], ["In", "2a", 0, 0, 0.477], ["In", "2b", 0, 0.5, 0.6968]], "relaxed_in": "r²SCAN", "starting_structure": "a calculated one from the Alexandria database"}, "ground_state": {"method": "r²SCAN", "program": "dft", "energy_above_hull_meV_per_atom": 88, "magnetic_order": "none"}, "notes_on_the_results": {"notes": ["By Löwdin's projections, Cu's d orbitals hold 9.76 electrons, and dxy + dx²−y² − (dxz + dyz)/2 − dz² is +0.01, with z along the axis of Vzz. These counts move charge from anions to cations, so they compare only between sites with like neighbours, and to about 0.03 electron. A positive imbalance makes Vzz more positive, but uneven p orbitals, which aren't counted, often outweigh it."]}, "run_times": {"this_property": ["r²SCAN single point with electric field gradients, 2 runs (4 atoms): 24 s (5,145 k-points) and 70 s (15,000 k-points) on 16 vCPUs (Intel Xeon).", "r²SCAN single point (4 atoms, 3,072 k-points): 1.8 min on 4 vCPUs (Intel Xeon).", "Together these used 32 vCPU-minutes."]}}